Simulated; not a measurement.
{"formula": "Ru4AgGa5", "space_group": "P4/mmm", "property": "optical response and colour of a metal", "method": {"name": "r²SCAN", "program": "dft", "known_error": "In our tests on 21 metals, its reflectance near 633 nm missed the measured one by 4 percentage points in the median, but by 19 to 28 in copper, TiN and AuAl₂, and in an earlier test by 38 in VN."}, "notes": ["The spectrum is that of independent particles, without local fields or spin–orbit coupling. The free electrons' damping isn't calculated, but taken as 0.1 eV. The transitions between bands are smeared by 0.1 eV, and their lifetimes, which would smooth peaks and dips, are left out.", "A reflectance is a flat surface's at normal incidence, and the colour is that of its mirror reflection in daylight. They and ε are means over polarisations. The film is free-standing and has that mean ε, and the sunlight is AM1.5G. The sphere is far smaller than the wavelength, and a value for a range is a mean over photon energy. The dip is the lowest clear local minimum from 390 to 750 nm, and its place is only rough.", "The lowest plasmon is taken as the first energy at which ε₁ rises through zero with an ε₂ under 2, or under 5 if that zero is sharp. The strongest peak of energy loss can lie far higher. Over 8 eV ε₁ often grazes zero, so the plasmon can be many eV wide, and another zero could have counted. Its energy hasn't been tested against measurement."], "structure": {"cell": {"a": 3.059, "c": 15.032}, "sites": [["Ru", "2g", 0, 0, 0.2028], ["Ru", "2g", 0, 0, 0.4018], ["Ag", "1a", 0, 0, 0], ["Ga", "1d", 0.5, 0.5, 0.5], ["Ga", "2h", 0.5, 0.5, 0.118], ["Ga", "2h", 0.5, 0.5, 0.3061]], "relaxed_in": "r²SCAN", "starting_structure": "a calculated one from the Alexandria database"}, "values": {"unscreened_plasma_energy_of_free_electrons_eV": 5.3, "least_unscreened_plasma_energy_over_polarisations_eV": 3.42, "polarisation_of_plasmon_and_onset": "across c", "lowest_plasmon_eV": 19.25, "interband_onset_eV": null, "reflectance_percent": {"450 nm": 38, "550 nm": 44, "633 nm": 46, "650 nm": 45}, "permittivity_at_633_nm": {"ε1": 1.6, "ε2": 14}, "dip_in_reflectance": {"wavelength_nm": 440, "reflectance_percent": 38}, "interband_ε2": {"0.5 eV": 69, "0.75 eV": 25, "1 eV": 15, "1.25 eV": 13, "1.5 eV": 11, "2 eV": 13, "3 eV": 11, "5 eV": 8.1}, "colour_CIELAB": {"L*": 72, "a*": -1, "b*": 6, "C*": 6}, "sunlight_absorbed_by_an_opaque_piece_percent": 44, "daylight_through_a_10_nm_film_percent": 34, "width_of_hyperbolic_range_eV": 0.0, "absorption_of_a_small_sphere_in_water_um2_per_um3": {"400 to 700 nm": 17, "700 to 1350 nm": 8.8}, "mean_interband_ε2_from_800_to_2500_nm": 21}, "ground_state": {"method": "r²SCAN", "program": "dft", "energy_above_hull_meV_per_atom": 74, "magnetic_order": "none"}, "notes_on_the_results": {"notes": ["The free electrons' plasma energy is 5.30 eV (6.0 across c and 3.4 along c). The plasmon is given for light polarised across c, where the crystal conducts best. That polarisation's ε₁ first rises through zero at 1.69 eV, but with an ε₂ of 11 that is too damped to count as a plasmon. The lowest zero that is sharp, or has little loss, is the plasmon at 19.25 eV.", "Up to 8 eV, the mean ε₂ of the transitions between bands has local peaks of 13 at 3.6 eV and 10 at 6.3 eV. For light polarised across c, the ε₂ of the transitions between bands is already over 1 at 0.3 eV, the lowest energy that is looked at, so no onset is given. A clear window, in which it stays under 1 just above the plasmon, is looked for only where the plasmon lies under 5 eV.", "Between 0.5 and 5 eV, a small sphere of it in water absorbs with its most prominent peak at 1.60 eV, where its cross-section for each volume is 15 μm² per μm³ and ε is −2.2 + 10i for the polarisation that absorbs most. By 5 eV that cross-section has risen further, to 49. The sphere's plasmon needs ε₁ near −3.5 and a small ε₂.", "From 4.50 eV to 4.99 eV, ε₁ is negative for one polarisation and positive for another, and that is the widest of several such stretches. But to count as hyperbolic it has to be larger in size than ε₂ in both, and no such range is 0.05 eV wide. Within that stretch it comes nearest at 4.60 eV, where ε is 1.3 + 7.9i across c and −0.56 + 9.7i along c."]}, "run_times": {"this_property": ["r²SCAN single point with independent-particle optics (10 atoms, 392 k-points, 140 bands, k·p interpolation between the k-points): 1.8 min on 4 vCPUs (AMD EPYC)."]}}